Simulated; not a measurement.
{"formula": "Ga2AlAsTe3", "space_group": "Cm", "property": "Seebeck coefficient against doping and temperature", "of": {"carriers": "electrons"}, "method": {"name": "Boltzmann equation at a constant relaxation time, on r²SCAN's bands with spin–orbit coupling and without rVV10", "program": "The DFT code and BoltzTraP2 26.3.1", "known_error": "In our tests on 18 doped crystals with gaps under 1 eV in r²SCAN, it missed 76 measured coefficients by 24 μV/K in the median, and nine in ten by under 100."}, "notes": ["BoltzTraP2 interpolated the bands from 560 k-points that symmetry leaves distinct, and misses further points near the edges by about 1 meV.", "The undoped values hang on the gap, and the coefficient above all on the assumption that electrons and holes have the same relaxation time. At 300 K they hold only for a perfect crystal, since a real one's defects can outnumber so few carriers.", "Each mass is that of one parabolic band with as many electrons and the same conductivity or Seebeck coefficient. Those are of the electrons alone, and count the undoped crystal's own among them.", "The values without an axis are for grains of all orientations side by side. In so low a symmetry the axes are the conductivity's principal ones, which are found anew at each doping and temperature.", "While one sign of carrier conducts, the coefficient depends on how the relaxation time changes with energy, and not on its length. The second set of values has scattering in proportion to the density of states, which in doped crystals missed measurements by more, nearly always falling short, and sometimes had the wrong sign.", "The highest power factor is sought among the dopings of 10¹⁷ to 10²¹ per cm³ that give the coefficient the carriers' own sign, and leave the Fermi level within 0.5 eV of the gap.", "Doping only moves the Fermi level in the static crystal's bands, which is crude at 10²¹ per cm³. Phonon drag and polarons are left out, and whether the crystal can be so doped or so heated isn't calculated."], "caution": "Some of these results are doubtful; see the notes after them.", "values": {"net_doping_per_cm3": [1e+18, 1e+19, 1e+20, 1e+21], "seebeck_coefficient_microvolt_per_K": {"300 K": [-435, -247, -104, -31], "600 K": [-344, -352, -181, -64], "900 K": [-153, -277, -234, -95]}, "seebeck_coefficient_with_scattering_by_density_of_states_microvolt_per_K": {"300 K": [-336, -161, -47, -13], "600 K": [-327, -262, -103, -23], "900 K": [-169, -233, -151, -37]}, "seebeck_coefficient_by_axis_microvolt_per_K": {"best conducting": {"300 K": [-438, -249, -105, -30], "600 K": [-460, -358, -183, -61], "900 K": [44, -362, -237, -90]}, "second": {"300 K": [-441, -255, -114, -35], "600 K": [-158, -360, -195, -70], "900 K": [-341, -157, -245, -102]}, "third": {"300 K": [-421, -232, -85, -25], "600 K": [-459, -327, -150, -58], "900 K": [-352, -343, -206, -94]}}, "conductivity_over_relaxation_time_1e18_per_ohm_m_s": {"300 K": [0.11, 1.1, 9.3, 60], "600 K": [0.16, 0.92, 8.4, 59], "900 K": [0.91, 1.3, 7.5, 56]}, "conductivity_over_relaxation_time_by_axis_1e18_per_ohm_m_s": {"best conducting": {"300 K": [0.15, 1.5, 13, 91], "600 K": [0.21, 1.3, 12, 87], "900 K": [1.3, 1.7, 11, 83]}, "second": {"300 K": [0.092, 0.9, 8.6, 69], "600 K": [0.19, 0.86, 8.2, 67], "900 K": [1.0, 1.5, 7.8, 65]}, "third": {"300 K": [0.08, 0.77, 5.8, 20], "600 K": [0.087, 0.56, 4.6, 21], "900 K": [0.36, 0.59, 3.7, 21]}}, "undoped_seebeck_coefficient_microvolt_per_K": {"300 K": -227, "600 K": -158, "900 K": -132}, "undoped_seebeck_coefficient_with_scattering_by_density_of_states_microvolt_per_K": {"300 K": -376, "600 K": -227, "900 K": -156}, "undoped_seebeck_coefficient_by_axis_microvolt_per_K": {"best conducting": {"300 K": 241, "600 K": 113, "900 K": 69}, "second": {"300 K": -579, "600 K": -398, "900 K": -334}, "third": {"300 K": -757, "600 K": -458, "900 K": -351}}, "undoped_conductivity_over_relaxation_time_1e18_per_ohm_m_s": {"300 K": 0.00061, "600 K": 0.12, "900 K": 0.89}, "undoped_conductivity_over_relaxation_time_by_axis_1e18_per_ohm_m_s": {"best conducting": {"300 K": 0.00085, "600 K": 0.17, "900 K": 1.4}, "second": {"300 K": 0.00066, "600 K": 0.13, "900 K": 0.98}, "third": {"300 K": 0.00031, "600 K": 0.053, "900 K": 0.34}}, "undoped_carriers_of_each_sign_per_cm3": {"300 K": 3500000000000000.0, "600 K": 8.5e+17, "900 K": 7.4e+18}, "fermi_level_above_the_conduction_band_bottom_eV": {"300 K": [-0.05, 0.01, 0.11, 0.35], "600 K": [-0.17, -0.06, 0.08, 0.34], "900 K": [-0.19, -0.14, 0.03, 0.32]}, "conductivity_mass_in_electron_masses": {"300 K": [0.26, 0.27, 0.3, 0.47], "600 K": [0.31, 0.31, 0.34, 0.48], "900 K": [0.36, 0.36, 0.38, 0.5]}, "seebeck_mass_in_electron_masses": {"300 K": [0.63, 0.66, 0.81, 1.0], "600 K": [0.79, 0.8, 0.88, 1.1], "900 K": [0.9, 0.91, 0.95, 1.1]}, "highest_power_factor_over_relaxation_time_1e10_W_per_m_K2_s": {"300 K": 9.9, "600 K": 30, "900 K": 54}, "doping_at_that_power_factor_per_cm3": {"300 K": 1e+20, "600 K": 2e+20, "900 K": 5e+20}, "seebeck_coefficient_at_that_power_factor_microvolt_per_K": {"300 K": -100, "600 K": -127, "900 K": -134}, "gap_of_these_bands_eV": 0.42}, "structure": {"cell": {"a": 13.682, "b": 4.105, "c": 7.17, "beta": 99.07}, "sites": [["Ga", "2a", 0, 0, 0], ["Ga", "2a", 0.2523, 0, 0.7583], ["Al", "2a", 0.4989, 0, 0.5317], ["As", "2a", 0.0681, 0, 0.7024], ["Te", "2a", 0.311, 0, 0.4396], ["Te", "2a", 0.5772, 0, 0.2088], ["Te", "2a", 0.8075, 0, 0.9878]], "relaxed_in": "r²SCAN+rVV10", "starting_structure": "a calculated one, made by putting other elements into a structure from the Materials Project or the Crystallography Open Database and relaxing it with the learned potential PET-OMat"}, "ground_state": {"method": "r²SCAN+rVV10", "program": "dft", "energy_above_hull_meV_per_atom": 23, "magnetic_order": "none"}, "notes_on_the_results": {"notes": ["The undoped crystal's own electrons and holes change the coefficient by 10 μV/K or more up to 10¹⁸ per cm³ at 600 K and up to 10¹⁹ at 900 K, and the second set's often at heavier doping and lower temperature too. Those values hang on the gap, and on giving electrons and holes the same relaxation time. r²SCAN usually makes a gap too narrow. HSE06 gives these bands a gap of 0.75 eV.", "The bands have a gap of 0.42 eV, against a gap of 0.49 eV without spin–orbit coupling.", "Within 0.3 eV of their bottom, the conduction bands have minima at Γ (one valley), at the zone-boundary point k = (0.5, 0.5, −0.5) (2 valleys, 0.01 eV higher), at the zone-boundary point k = (1, 0, 0) (one valley, 0.06 eV higher) and at the zone-boundary point k = (1, 0, 0) (one valley, 0.27 eV higher). Here k is in the reciprocal axes of the conventional cell. Valleys with a barrier of under 15 meV between them count as one.", "The remaining notes are on the crystal's structure and ground state.", "In r²SCAN+rVV10, a gap as narrow as this crystal's is often half the real one, or less."]}, "run_times": {"this_property": ["r²SCAN single point, 2 runs (7 atoms): 10 s (60 k-points) and 20 s (192 k-points) on 4 vCPUs (Intel Xeon 6975P-C).", "r²SCAN single point with band energies, 2 runs (7 atoms, 128 k-points): 17 s (bands at 38 k-points) and 35 s (bands at 180 k-points) on 4 vCPUs.", "r²SCAN+SOC single point with band energies, 4 runs (7 atoms, 96 k-points): from 16 s (bands at 87 k-points) to 36 s (bands at 261 k-points) on 16 vCPUs, summing to 1.8 min.", "BoltzTraP2, band interpolation and Boltzmann transport (7 atoms, 12 bands, 560 irreducible k-points): 26 s on 4 vCPUs (Intel Xeon).", "BoltzTraP2, band interpolation and search for valleys (7 atoms, 12 bands, 560 irreducible k-points): 22 s on 4 vCPUs (Intel Xeon).", "Together these used 37 vCPU-minutes."]}}